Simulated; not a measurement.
{"step": "CH3C(CH)NC(CH3)(O)O* → CH3C(CH)N* + CH3C(O)O*", "face": "Cu(111)", "about": "Part of a network of reactions for the thermal atomic layer deposition of Cu on itself. The slab was cut from the crystal at rev-vdW-DF2's lattice (a = 3.608 Å), and is 6.2 Å thick, with its lowest 50% of atoms held. In rev-vdW-DF2's tests of this slab with Cl, CO and an adatom, a finer k-mesh than the energies' moved an energy of adsorption by up to 0.02 eV (1.4%), a wider cell (where the site was the same) by 0.03 eV (2.2%), and more held layers by 0.04 eV (3.0%), where the percentages are of those energies' mean size.", "method": "Plane-wave PAW DFT in our DFT code. rev-vdW-DF2 made the structures and vibrations, from starts that learned potentials proposed, and r²SCAN+rVV10, optB88-vdW and RPBE are single points on those structures. optB88-vdW is close kin to rev-vdW-DF2, so their agreement shows little, and RPBE has no dispersion, so it binds large fragments too weakly. A star marks what is adsorbed. Each fragment is alone in its cell on a clean face, where a film that grows is crowded and rough. Energies are electronic, with no zero-point energy unless they say so. The slab is Cu64, with its lowest 32 atoms held, in a cell of 0.90 nm² by 25 Å, with a dipole correction. Its k-mesh is 2×2 shifted for structures and 4×4 shifted for energies, which are extrapolated from a Gaussian smearing of 0.2 eV. Each energy had a search for lower electronic states. rev-vdW-DF2's also tested for a magnet, and the other methods have spin only where it found one. Wavenumbers are with the slab held still, so by the reduced mass the stretch of a bond to one of its atoms is too low, by up to about half where that atom is much the lighter. Reactants and products are each at their lowest found, and apart, from runs that aren't among those timed here. Atoms count as bonded within 1.22 times the sum of their covalent radii plus 0.1 Å, and hollows of different stacking aren't told apart.", "search": "The learned potential PET-MAD began 18 scans and 40 guesses with the bonds half made, and refined the lowest, which it also tried at 24 other places. Another learned potential climbed from 32 copies of the lowest tops. DFT tried 2 of the lowest paths, and a lower one may exist. Moves between sites and conformers are taken to be faster than the step. One calculator jumped between all these structures, which is the likely cause of any warning on its trajectory's energy.", "known_errors": ["Against 15 barriers of small molecules on Ru, Rh, Ir and NiAl, derived from measurements (three are those of functionals that match molecular beams, one of them RPBE), the mean absolute error was 0.41 eV (46% of the mean size) in rev-vdW-DF2, 0.50 (55%) in r²SCAN+rVV10, 0.35 (39%) in optB88-vdW and 0.16 (18%) in RPBE. On average rev-vdW-DF2 put the 7 from the gas 0.56 eV (77%) too low, the 5 splittings on the surface 0.29 eV (31%) too low and the 3 recombinations 0.28 eV (22%) too high. In rev-vdW-DF2, 29 differences between them of over 0.2 eV (0.87 on average) were 58% off, and 86% had the right sign. So rev-vdW-DF2 missed our pass mark (0.2 eV and 25%, with differences under 50% off and 85% right in sign). RPBE met it. Trends between faces are barely tested. No measured case had a halogen, a precursor or a large ligand, or was on Mo or a silicide.", "A random 162 steps were searched again on PET-MAD alone, about three times as hard and from another seed. In rev-vdW-DF2 its top was over 0.1 eV lower (about 14% of a typical barrier) in 24, and that much higher in 11. Only 10 of the lower ones were converged saddles that lead to the products, and those were at most 0.5 eV lower.", "As a test of the program alone, VASP made r²SCAN+rVV10 single points on the same structures for 1099 steps of smaller fragments without spin. Its barriers differed from our DFT code's by a mean 0.004 eV (0.6% of their mean size), and by at most 0.03."], "outcome": "The top is a saddle that was converged on DFT's forces, with a negative curvature along its mode. DFT relaxations from its two sides gave the structures before and after it. Those could stop at 0.05 eV/Å, so either may be a shelf and no true minimum.", "top_above_the_reactants_eV": {"rev-vdW-DF2": 0.34, "r²SCAN+rVV10": 0.32, "optB88-vdW": 0.33, "RPBE": 0.31, "range": "0.03 eV, 9% of their mean size (0.02 eV without RPBE)"}, "reaction_energy_eV": {"rev-vdW-DF2": -0.7, "r²SCAN+rVV10": -0.77, "optB88-vdW": -0.71, "RPBE": -1.07, "range": "0.37 eV, 46% of their mean size (0.07 eV without RPBE)", "signs": "agree"}, "rates": {"about": "By transition-state theory, at kT/h over the highest in free energy of the top and the two sides, with no tunnelling, diffusion or count of equivalent paths. Where two fragments meet, a constant is per site, and is to be multiplied by both coverages. The adsorbate's atoms vibrate harmonically on a rigid slab, with imaginary modes and those under 50 cm⁻¹ raised to that, which understates the entropy of what is loosely bound.", "°C": [200, 300, 400], "forward": {"rev-vdW-DF2_zero_point_change_to_the_top_eV": -0.06, "rev-vdW-DF2_prefactor_over_the_top_at_300_°C_per_s": "9.4e+12", "log10_rate_constant_per_s": {"rev-vdW-DF2": [9.9, 10.5, 10.9], "r²SCAN+rVV10": [10.1, 10.6, 11.0], "optB88-vdW": [9.9, 10.5, 10.9], "RPBE": [10.2, 10.7, 11.1], "range": [0.3, 0.2, 0.2], "range_without_RPBE": [0.2, 0.1, 0.1]}}, "backward": {"rev-vdW-DF2_zero_point_change_to_the_top_eV": 0.0, "rev-vdW-DF2_prefactor_over_the_top_at_300_°C_per_s": "7.9e+10", "log10_rate_constant_per_s": {"rev-vdW-DF2": [-0.1, 1.8, 3.1], "r²SCAN+rVV10": [-0.6, 1.4, 2.8], "optB88-vdW": [-0.1, 1.8, 3.1], "RPBE": [-3.7, -1.2, 0.6], "range": [3.6, 3.0, 2.5], "range_without_RPBE": [0.5, 0.4, 0.3]}}}, "in_rev-vdW-DF2": {"apart": {"CH3C(CH)NC(CH3)(O)O*": "C to 2 Cu; N to 1 Cu; O to 2 Cu (×2)", "CH3C(O)O*": "O to 1 Cu (×2)", "CH3C(CH)N*": "C to 3 Cu; C to 1 Cu; N to 3 Cu"}, "along_the_path": {"before": {"eV_against_the_top_on_the_structures_mesh": -0.14, "parting_N8–C9_Å": 1.52, "bonded": "C to 2 Cu; N to 1 Cu; O to 2 Cu; O to 1 Cu"}, "top": {"eV_against_the_top_on_the_structures_mesh": 0.0, "parting_N8–C9_Å": 1.87, "bonded": "C to 3 Cu; C to 1 Cu; N to 2 Cu; O to 2 Cu; O to 1 Cu"}, "after": {"eV_against_the_top_on_the_structures_mesh": -1.09, "parting_N8–C9_Å": 3.57, "bonded": "C to 3 Cu; C to 1 Cu; N to 3 Cu; O to 1 Cu (×2)"}}, "at_the_top": {"bonds_to_the_slab_Å": {"C1–Cu(s)": [1.97, 2.06, 2.33], "C3–Cu(s)": [2.3], "N8–Cu(s)": [1.97, 2.33], "O14–Cu(s)": [2.01, 2.08], "O15–Cu(s)": [1.93]}, "own_bonds_Å": {"C1–C3": 1.45, "C3–C4": 1.51, "C3–N8": 1.34, "N8–C9": 1.87, "C9–C10": 1.52, "C9–O14": 1.38, "C9–O15": 1.3}, "bader_charge_e": -1.64, "bader_charges_e": {"C1": -0.44, "C3": 0.46, "C4": 0.02, "N8": -1.0, "C9": 1.35, "C10": 0.05, "O14": -1.08, "O15": -1.13}, "work_function_eV": {"clean": 5.02, "with_it": 4.51}, "d_band_centre_of_the_bonded_atoms_when_clean_eV": -2.44, "largest_move_of_a_slab_atom_Å": 0.14, "wavenumbers_cm-1": "270i 67 82 105 153 174 217 223 246 273 289 308 335 400 486 523 532 582 616 661 664 794 859 956 974 997 1002 1089 1104 1186 1275 1315 1340 1345 1415 1421 1437 1449 2924 2954 2961 3018 3028 3039 3080", "structure_Å": "C1 0.00 0.00 1.52; H2 0.71 0.56 2.15; C3 -0.41 -1.24 2.15; C4 0.37 -1.69 3.37; H5 0.65 -2.75 3.28; H6 -0.23 -1.58 4.28; H7 1.29 -1.10 3.49; N8 -1.42 -1.98 1.67; C9 -2.23 -3.54 2.30; C10 -2.07 -3.62 3.81; H11 -2.41 -2.68 4.27; H12 -2.72 -4.43 4.15; H13 -1.04 -3.84 4.10; O14 -1.49 -4.50 1.63; O15 -3.46 -3.36 1.92; Cu(s) -1.01 0.92 0.11; Cu(s) 0.42 -1.33 0.01; Cu(s) 1.58 0.89 0.06; Cu(s) -0.87 -3.51 0.00; Cu(s) -2.32 -1.31 0.05; Cu(s) -2.25 -5.72 0.14; Cu(s) -3.65 -3.50 0.00"}}, "run_times": ["a search for a fragment's poses with the learned potential PET-MAD (79 atoms): 751 s on 16 vCPUs (Intel Xeon).", "a search for a step's saddles with the learned potential PET-MAD (79 atoms): 1,372 s on 16 vCPUs (Intel Xeon).", "rev-vdW-DF2 search for a saddle and its ends in our DFT code, with the learned potential PET-MAD choosing the steps (79 atoms): 708 s on 16 vCPUs (AMD EPYC).", "rev-vdW-DF2 relaxation of a slab in our DFT code (64 atoms): 33 s on 16 vCPUs (AMD EPYC).", "rev-vdW-DF2 single point on a slab in our DFT code, with a search for lower electronic states, 3 runs (64 to 79 atoms): 22 to 498 s each on 16 vCPUs (AMD EPYC).", "r²SCAN+rVV10 single point on a slab in our DFT code, with a search for lower electronic states, 2 runs (64 to 79 atoms): 208 to 210 s each on 16 vCPUs (AMD EPYC).", "optB88-vdW single point on a slab in our DFT code, with a search for lower electronic states, 2 runs (64 to 79 atoms): 73 to 85 s each on 16 vCPUs (AMD EPYC, Intel Xeon).", "RPBE single point on a slab in our DFT code, with a search for lower electronic states, 2 runs (64 to 79 atoms): 50 to 279 s each on 16 vCPUs (AMD EPYC, Intel Xeon).", "searches for saddles and their ends with a learned potential, and not DFT (79 atoms): 20 s on one shared H100.", "rev-vdW-DF2 force constants of an adsorbate by finite differences in our DFT code, 3 runs (79 atoms): 506 to 638 s each on 16 vCPUs (AMD EPYC)."]}